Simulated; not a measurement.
{"material": "amorphous SiO₂/largely crystalline HfO₂ with an oxide layer of Ga, at 3.6×10¹⁴ cations/cm²", "family": "thinner and thicker dipole layers between amorphous silica and largely crystalline hafnia", "design": {"dopant": "Ga", "codopant": null, "share": 50, "cations": 4}, "added_cations_1e14_per_cm2": {"Ga": 3.63}, "method": "Learned potentials made this structure. NEP89 quenched the two films, and PET-MAD relaxed them, and then, with every mass set to 25 u, melted the middle of the stack at 5000 K, held it at 3200 K for 4.5 ps, cooled it to 1400 K in 9 ps and then to 100 K, and relaxed it. r²SCAN at 500 eV (PAW, Γ point, dipole correction) then relaxed it for up to 12 steps, towards 0.12 eV/Å. Atoms tagged 0 stayed where the potentials put them, and those tagged 2 moved as one body. The undoped stacks' and crystalline oxides' values were calculated beforehand in the DFT code, with the same PAW files. A threshold shift is the vacuum step of a blank, which is the same stack with a layer of HfO₂, less this stack's. The blank's layer has as many cations as this one. What HSE06 adds to the blank is taken from a blank with eight. No cell was tested for whether bonds still join the silica to the hafnia.", "check_against_measurements": "At this dose the method failed its check. With La, Al and Y, mean shifts from the blank were 0.165 V off, where predicting no shift gives 0.166, though the three came out in the measured order. From the stack with no layer, which wasn't the check's zero, they were 0.05 V off. The measured values were interpolated or scaled from other doses, and the other elements and quantities are unchecked at this one. No measured shift was compared for Ga.", "limits": "There is no silicon channel, gate metal or fixed charge, and the layer was put at the interface by hand. The potentials have no explicit long-range electrostatics. PET-MAD's energies favour large dipoles more than r²SCAN's do, so it probably exaggerates differences between layers. The slab's free faces can set its gap. The melt's height is fixed by an assumed volume for each oxide, which the added thickness mostly repeats.", "note": "This is one small glass. Its step scatters from glass to glass by 0.6 to 1.2 V, depending on the layer, so only the mean of many is a prediction. A state's shares are as the DFT code divides it among the atoms, and another division would give other shares.", "zero_of_the_shifts": "The blank only adds HfO₂ to HfO₂, which should shift nothing, yet its vacuum step lies 0.21 ± 0.05 V from that of the stack with no layer, for an unknown cause. So the zero of these shifts is unsure by about that much, and those from the blank were mostly more negative than the measured ones.", "threshold_shift_of_all_cells_V": {"mean": 0.1, "standard_error": 0.074, "cells": 126, "mean_from_the_stack_with_no_layer": 0.311}, "r2SCAN": {"vacuum_step_hafnia_less_silica_eV": -2.005, "slab_gap_eV": 4.454, "highest_filled_state_shares": {"Si": 0.0, "O": 0.95, "Hf": 0.04, "Ga": 0.01}, "lowest_empty_state_shares": {"Si": 0.0, "O": 0.43, "Hf": 0.54, "Ga": 0.03}, "threshold_shift_V": 0.069, "largest_force_left_eV_per_angstrom": 0.09, "dopants": {"Ga": {"effective_coordination_number": 4.18, "oxygen_bond_angstrom": 1.859, "share_of_its_oxygens_on_Si": 0.44, "share_of_its_oxygens_on_Hf": 0.72}}, "Si_O_Si_bridges": 42, "oxygens_on_one_Si": 12, "O_O_bonds": 0}, "structure_from_the_learned_potentials": {"cell_angstrom": [10.5, 10.5, 28.0], "elements": "Si O O O O Si Si O O O Si O Si O O Si Si O Si Si O O O O O O O Si O O Si O O O O O O O Si O Si Si O O Si O Si O O O O Si O O O O Si O O O Si O O Si O O Si O O Si Si Si O Hf Hf O O O O O O O O Hf O Hf O O O O O Hf O Hf O Hf O O O O O Hf Hf O O Hf Hf O O O O O Hf Hf O O O O Hf Hf O O O O Hf Hf O O O O Hf Hf O O Hf Hf O Hf Hf O O O Hf O O Ga O O Ga O Ga O O Ga", "tags": "0000010110110111001010101011001011000011011001010110110111100001101001002212221211111122212121211221211122121112221111221221121112222221122122111111111111", "positions_angstrom": [[2.89, 8.423, 5.996], [7.888, 6.806, 6.344], [8.286, 2.009, 7.322], [9.665, 8.575, 5.848], [4.387, 8.602, 5.42], [10.415, 0.188, 15.123], [6.776, 9.222, 8.877], [4.153, 3.269, 10.001], [1.282, 4.387, 13.545], [8.072, 8.752, 8.013], [9.201, 10.332, 12.26], [0.264, 5.551, 11.05], [1.938, 3.24, 7.063], [7.248, 0.009, 9.724], [9.38, 6.94, 13.205], [9.437, 5.182, 10.102], [1.843, 8.073, 8.537], [3.144, 2.26, 6.583], [8.481, 7.416, 11.964], [1.388, 6.0, 6.538], [6.178, 2.041, 10.786], [4.971, 0.527, 5.83], [1.332, 0.727, 14.52], [1.742, 9.541, 5.638], [4.359, 7.75, 12.08], [8.966, 5.626, 8.532], [8.39, 6.182, 10.894], [9.329, 6.464, 14.747], [0.643, 9.047, 7.996], [0.4, 2.81, 6.758], [10.433, 2.057, 10.28], [2.182, 4.626, 6.3], [2.318, 8.79, 14.735], [8.525, 5.048, 14.796], [7.006, 9.18, 5.585], [5.868, 2.868, 6.275], [1.496, 6.551, 8.069], [10.315, 5.756, 6.24], [2.293, 10.175, 13.742], [6.152, 8.125, 9.926], [8.16, 8.385, 6.419], [6.643, 0.55, 11.141], [7.701, 0.47, 12.345], [10.125, 0.452, 6.368], [8.85, 5.644, 6.909], [1.484, 2.339, 10.738], [0.329, 9.528, 6.458], [2.144, 8.107, 10.048], [4.987, 1.571, 8.334], [9.555, 3.502, 10.163], [1.808, 9.73, 12.292], [9.874, 1.693, 7.34], [9.966, 0.975, 11.396], [5.474, 10.004, 11.56], [2.157, 7.042, 5.56], [5.044, 8.044, 15.153], [5.733, 8.403, 11.475], [2.58, 4.629, 11.2], [9.131, 8.864, 11.507], [5.635, 9.435, 7.75], [4.702, 1.822, 6.742], [6.578, 3.609, 8.636], [3.113, 8.473, 7.613], [1.449, 5.269, 12.16], [9.671, 10.081, 13.8], [1.97, 3.516, 8.648], [2.562, 3.415, 10.144], [10.328, 1.296, 8.824], [8.047, 4.34, 6.444], [5.508, 2.646, 9.438], [7.188, 3.207, 7.166], [5.518, 9.542, 6.137], [3.416, 2.211, 20.752], [10.416, 0.741, 22.145], [1.514, 7.654, 16.504], [6.912, 2.21, 20.757], [5.161, 4.698, 22.522], [5.167, 7.139, 22.573], [5.436, 5.284, 14.12], [5.168, 9.948, 22.518], [6.899, 1.22, 16.946], [6.794, 3.65, 16.654], [8.751, 8.946, 18.903], [3.366, 10.138, 18.471], [5.165, 3.5, 18.835], [10.426, 5.146, 18.422], [10.413, 4.738, 20.565], [10.41, 7.462, 20.76], [10.421, 9.99, 20.561], [8.924, 0.924, 18.386], [1.669, 9.945, 22.516], [5.287, 7.64, 17.283], [3.413, 4.739, 20.566], [3.317, 4.625, 18.417], [10.414, 2.213, 20.759], [6.791, 4.945, 18.4], [3.379, 8.503, 17.073], [3.414, 7.46, 20.762], [8.662, 4.698, 22.52], [6.581, 6.176, 16.719], [6.918, 7.458, 20.754], [1.556, 4.579, 15.54], [4.144, 6.699, 13.961], [3.438, 3.516, 16.712], [1.668, 1.886, 22.568], [3.417, 0.74, 22.143], [5.094, 2.141, 17.228], [8.66, 7.142, 22.58], [6.928, 7.772, 12.385], [5.132, 0.886, 18.792], [8.596, 3.618, 18.784], [3.42, 9.984, 20.561], [6.914, 5.992, 22.149], [8.662, 3.328, 21.047], [3.844, 0.1, 13.849], [6.938, 8.795, 17.176], [9.627, 1.443, 15.718], [1.573, 3.812, 19.02], [6.913, 0.743, 22.148], [8.664, 8.578, 21.045], [4.063, 0.476, 16.611], [1.662, 4.694, 22.521], [8.668, 9.951, 22.513], [2.171, 6.646, 12.717], [8.613, 2.428, 17.08], [1.664, 8.576, 21.044], [1.648, 8.813, 18.885], [10.432, 3.989, 16.745], [1.742, 0.826, 18.393], [5.162, 1.891, 22.575], [5.163, 3.33, 21.047], [5.167, 8.576, 21.046], [1.658, 7.137, 22.574], [6.915, 9.988, 20.564], [10.409, 5.99, 22.15], [7.015, 10.295, 18.476], [10.456, 7.133, 17.696], [1.665, 3.328, 21.045], [3.411, 5.99, 22.152], [1.882, 5.781, 17.516], [8.662, 1.891, 22.574], [6.915, 4.736, 20.566], [0.136, 10.21, 18.473], [8.699, 7.603, 15.654], [0.228, 9.61, 16.389], [6.792, 5.047, 15.281], [8.44, 6.086, 18.535], [0.412, 6.293, 15.23], [8.609, 7.659, 17.484], [4.887, 6.036, 18.492], [4.054, 9.614, 15.374], [2.902, 6.126, 15.374], [5.166, 8.844, 18.945], [2.495, 8.177, 11.734]]}, "structure_after_r2SCAN": {"cell_angstrom": [10.5, 10.5, 28.0], "elements": "Si O O O O Si Si O O O Si O Si O O Si Si O Si Si O O O O O O O Si O O Si O O O O O O O Si O Si Si O O Si O Si O O O O Si O O O O Si O O O Si O O Si O O Si O O Si Si Si O Hf Hf O O O O O O O O Hf O Hf O O O O O Hf O Hf O Hf O O O O O Hf Hf O O Hf Hf O O O O O Hf Hf O O O O Hf Hf O O O O Hf Hf O O O O Hf Hf O O Hf Hf O Hf Hf O O O Hf O O Ga O O Ga O Ga O O Ga", "tags": "0000010110110111001010101011001011000011011001010110110111100001101001002212221211111122212121211221211122121112221111221221121112222221122122111111111111", "positions_angstrom": [[2.89, 8.423, 5.996], [7.888, 6.806, 6.344], [8.286, 2.009, 7.322], [9.665, 8.575, 5.848], [4.387, 8.602, 5.42], [10.142, 0.42, 15.018], [6.776, 9.222, 8.877], [4.116, 3.33, 9.993], [1.142, 4.547, 13.525], [8.072, 8.752, 8.013], [9.074, 10.377, 12.191], [0.183, 5.644, 11.013], [1.938, 3.24, 7.063], [7.204, 0.033, 9.71], [9.241, 7.032, 13.131], [9.371, 5.21, 10.094], [1.843, 8.073, 8.537], [3.144, 2.26, 6.583], [8.337, 7.469, 11.886], [1.388, 6.0, 6.538], [6.119, 2.092, 10.772], [4.971, 0.527, 5.83], [1.042, 0.981, 14.386], [1.742, 9.541, 5.638], [4.208, 7.901, 12.049], [8.966, 5.626, 8.532], [8.281, 6.196, 10.86], [9.097, 6.661, 14.69], [0.643, 9.047, 7.996], [0.4, 2.81, 6.758], [10.391, 2.09, 10.267], [2.182, 4.626, 6.3], [2.024, 9.047, 14.622], [8.279, 5.254, 14.782], [7.006, 9.18, 5.585], [5.868, 2.868, 6.275], [1.496, 6.551, 8.069], [10.315, 5.756, 6.24], [1.985, 10.406, 13.606], [6.107, 8.149, 9.919], [8.16, 8.385, 6.419], [6.559, 0.596, 11.097], [7.587, 0.521, 12.319], [10.125, 0.452, 6.368], [8.85, 5.644, 6.909], [1.437, 2.377, 10.752], [0.329, 9.528, 6.458], [2.162, 8.091, 10.04], [4.987, 1.571, 8.334], [9.523, 3.536, 10.161], [1.532, 9.88, 12.166], [9.874, 1.693, 7.34], [9.853, 1.036, 11.37], [5.373, 10.069, 11.499], [2.157, 7.042, 5.56], [4.749, 8.332, 15.049], [5.615, 8.466, 11.439], [2.498, 4.683, 11.205], [8.98, 8.918, 11.424], [5.635, 9.435, 7.75], [4.702, 1.822, 6.742], [6.578, 3.609, 8.636], [3.113, 8.473, 7.613], [1.356, 5.374, 12.12], [9.507, 10.138, 13.741], [1.97, 3.516, 8.648], [2.52, 3.458, 10.157], [10.328, 1.296, 8.824], [8.047, 4.34, 6.444], [5.464, 2.689, 9.421], [7.188, 3.207, 7.166], [5.518, 9.542, 6.137], [3.086, 2.602, 20.634], [10.085, 1.132, 22.027], [1.224, 7.928, 16.393], [6.581, 2.602, 20.639], [4.83, 5.089, 22.404], [4.836, 7.53, 22.455], [5.161, 5.473, 14.033], [4.837, 10.339, 22.4], [6.592, 1.526, 16.849], [6.496, 3.935, 16.556], [8.43, 9.292, 18.782], [3.042, 10.48, 18.337], [4.837, 3.848, 18.708], [10.103, 5.463, 18.307], [10.082, 5.13, 20.447], [10.08, 7.853, 20.642], [10.091, 10.381, 20.443], [8.636, 1.268, 18.259], [1.338, 10.336, 22.398], [4.967, 7.958, 17.169], [3.083, 5.13, 20.449], [3.012, 4.975, 18.334], [10.083, 2.604, 20.641], [6.478, 5.266, 18.273], [3.066, 8.829, 16.97], [3.084, 7.851, 20.644], [8.331, 5.089, 22.403], [6.21, 6.456, 16.578], [6.588, 7.849, 20.636], [1.349, 4.802, 15.515], [3.9, 6.898, 13.913], [3.079, 3.844, 16.605], [1.338, 2.278, 22.451], [3.086, 1.132, 22.026], [4.797, 2.458, 17.106], [8.33, 7.534, 22.462], [6.793, 7.811, 12.356], [4.788, 1.25, 18.673], [8.275, 3.954, 18.662], [3.09, 10.376, 20.444], [6.584, 6.383, 22.031], [8.332, 3.719, 20.929], [3.532, 0.349, 13.683], [6.644, 9.089, 17.058], [9.288, 1.657, 15.571], [1.262, 4.147, 18.915], [6.583, 1.134, 22.03], [8.333, 8.969, 20.927], [3.784, 0.783, 16.457], [1.331, 5.086, 22.403], [8.338, 10.342, 22.395], [2.04, 6.775, 12.667], [8.344, 2.746, 16.941], [1.333, 8.967, 20.927], [1.34, 9.175, 18.794], [10.15, 4.237, 16.671], [1.425, 1.164, 18.216], [4.831, 2.282, 22.457], [4.833, 3.721, 20.929], [4.837, 8.967, 20.928], [1.327, 7.528, 22.457], [6.584, 10.379, 20.446], [10.079, 6.382, 22.032], [6.688, 10.61, 18.346], [10.15, 7.459, 17.601], [1.334, 3.72, 20.927], [3.081, 6.381, 22.034], [1.57, 6.105, 17.457], [8.332, 2.282, 22.456], [6.585, 5.127, 20.448], [-0.174, 10.547, 18.353], [8.42, 7.835, 15.52], [-0.045, 9.88, 16.302], [6.528, 5.301, 15.178], [8.108, 6.422, 18.383], [0.169, 6.515, 15.184], [8.317, 7.996, 17.346], [4.575, 6.39, 18.409], [3.767, 9.907, 15.232], [2.661, 6.404, 15.354], [4.865, 9.219, 18.812], [2.339, 8.35, 11.725]]}, "run_times": ["melt and quench of 2 cells with the learned potential PET-MAD, 64 runs (154 atoms): 1,950 to 4,652 s each on 4 vCPUs (AMD EPYC, Intel Xeon).", "r²SCAN relaxation, 128 runs (154 atoms): 86 to 663 s each on 16 vCPUs (AMD EPYC, Intel Xeon).", "HSE06 single point, 4 runs (154 atoms): 330 to 685 s each on 16 vCPUs (AMD EPYC, Intel Xeon)."]}